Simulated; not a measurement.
{"formula": "Ca3Al2As4", "space_group": "C2/c", "property": "point defect", "of": {"defect": "Al on As's site", "site": ["As", "8f", 0.1115, 0.3294, 0.4763]}, "method": {"name": "r²SCAN supercell at one k-point, searched from several starting structures in PBEsol, corrected for its size, and set against HSE06's band edges", "program": "VASP 6.6.1, with our DFT code for the band edges and the permittivity, our DFT code for the search for higher spins, and pydefect 0.10.1 for the correction", "known_error": "This sort of defect wasn't checked systematically, but donors' levels deeper than 0.1 eV were 0.4 eV from measured ones on average, and anion vacancies' 0.6 eV; formation energies were 0.5 eV off for Schottky and Frenkel pairs, nearly all in halides, and a like calculation of neutral oxygen vacancies was 0.8 eV off."}, "notes": ["The remaining notes are on the crystal's structure and ground state.", "The gap in r²SCAN is typically 20 to 30% too narrow, by our tests."], "caution": "Some of these results are doubtful; see the notes after them.", "values": {"host_band_gap_eV": 1.73, "stable_charges": null, "transition_levels": [{"charges": "+2/+1", "above_valence_band_eV": null, "below_conduction_band_eV": null}, {"charges": "+1/0", "above_valence_band_eV": 0.31, "below_conduction_band_eV": 1.42}, {"charges": "0/-1", "above_valence_band_eV": 0.61, "below_conduction_band_eV": 1.11}, {"charges": "-1/-2", "above_valence_band_eV": 1.17, "below_conduction_band_eV": 0.56}], "formation_energy_with_fermi_level_at_valence_band_top_eV": {"+2": 2.02, "+1": 2.06, "0": 2.38, "-1": 2.99, "-2": 4.16}, "formation_energy_with_fermi_level_in_mid_gap_eV": 2.13, "growth_for_these_energies": {"favours_the_defect": "most", "chemical_potentials_from_elements_at_0_K_eV": {"Al": 0.0, "As": -1.46}, "in_equilibrium_with": ["elemental Al", "solid Ca₃AlAs₃ from the Materials Project"]}, "opposite_growth": {"chemical_potentials_from_elements_at_0_K_eV": {"Al": -1.26, "As": -0.06}, "in_equilibrium_with": ["solid CaAs₃ from the Materials Project", "solid Ca₅Al₂As₆ (structure by analogy)"], "adds_to_formation_energy_eV": 2.66}, "unpaired_electrons": {"+2": 0, "+1": 1, "0": 2, "-1": 1, "-2": 0}, "capture_of_a_carrier": {"charge_before": 0, "captures": "electron", "zero_phonon_line_eV": 1.12, "relaxation_energy_eV": 0.36, "mean_phonon_energy_meV": 27, "huang_rhys_factor": 13.2, "classical_barrier_to_nonradiative_capture_eV": 0.41, "emission_peak_if_radiative_eV": 0.76, "emission_width_at_300_K_eV": 0.33}}, "structure": {"cell": {"a": 12.982, "b": 10.108, "c": 6.636, "beta": 90.79}, "sites": [["Ca", "4e", 0, 0.0988, 0.25], ["Ca", "8f", 0.1214, 0.372, 0.9758], ["Al", "8f", 0.2038, 0.1241, 0.5891], ["As", "8f", 0.1115, 0.3294, 0.4763], ["As", "8f", 0.1544, 0.088, 0.9381]], "relaxed_in": "r²SCAN", "starting_structure": "a calculated one from the Materials Project"}, "ground_state": {"method": "r²SCAN", "program": "our DFT code", "energy_above_hull_meV_per_atom": 0, "magnetic_order": "none"}, "notes_on_the_results": {"notes": ["Charges from +2 to −2 were calculated, in a supercell of 54 atoms whose images lie 10.1 Å apart. There, at one mean-value k-point, away from Γ, VASP relaxed 16 defect structures with PBEsol, and then, with r²SCAN, the best at each charge that the defect held. A relaxation stops, often at its first step in the second functional, once it is predicted to gain under 4 meV more in the first or 8 meV in the second, and that gain is counted. One that runs out of steps may have up to 50 meV left. The size correction (after Kumagai and Oba) uses a static permittivity of 14 to 24 by axis. Of two sites it is on the one that is lowest at a charge of −2, by 0.67 eV in PBEsol. Its other charges were started only there, and on another site its levels may differ.", "Aligned by the mean electrostatic potential, HSE06's valence-band top lies 0.18 eV below r²SCAN's, and its conduction-band bottom 0.11 eV above r²SCAN's, whose gap is 1.44 eV with the supercell's settings. Unless it is said below, a deep level stays put while those edges move, so its depth changes by that edge's shift.", "At a charge of −2, it has 2 Al at 2.52 Å and 5 Ca at 2.97 to 3.22 Å, where As had 2 Al at 2.50 Å and 5 Ca at 3.02 to 3.35 Å. At a charge of −1, with one unpaired electron, it has 2 Al at 2.56 Å and 5 Ca at 3.01 to 3.39 Å, where As had 2 Al at 2.50 Å and 5 Ca at 3.02 to 3.35 Å. At a charge of 0, with two unpaired electrons, it has 2 Al at 2.62 Å and 5 Ca at 3.06 to 3.56 Å, where As had 2 Al at 2.50 Å and 5 Ca at 3.02 to 3.35 Å. At a charge of +1, with one unpaired electron and 33% of the atoms' spin on one Al, it has 2 Al at 2.56 to 2.79 Å, 1 As at 2.90 Å and 4 Ca at 3.15 to 3.32 Å, where As had 2 Al at 2.50 Å and 5 Ca at 3.02 to 3.35 Å (of which 1 Ca is now 4.45 Å away), and lies 0.8 Å off the site. At a charge of +2, it has 2 Al at 2.59 to 2.90 Å, 1 As at 2.73 Å and 4 Ca at 3.13 to 3.51 Å, where As had 2 Al at 2.50 Å and 5 Ca at 3.02 to 3.35 Å (of which 1 Ca is now 4.65 Å away), and lies 1.0 Å off the site.", "Where a closed shell's last filled and first empty orbitals lay close in energy and were at least partly localised, our DFT code relaxed it in r²SCAN both without spin and as a triplet. For the charge of 0, where they lay 0.56 eV apart, the triplet was then relaxed in VASP too, and there it lies 0.16 eV lower than the closed shell, and so takes its place. No state with opposed spins and no net moment was sought.", "At a charge of 0 the defect can capture an electron from the conduction-band bottom, which frees 1.12 eV. The atoms then move, and give 0.36 eV to phonons, so the emission peaks at 0.76 eV. Of that relaxation, 0.09 eV is the correction for the cell's size, mostly for the ions' polarisation beyond it. The motion and its forces are only those within the cell. By the forces that set off that motion, the phonons' mean energy is 27 meV, and so the Huang–Rhys factor is 13. That makes the band 0.23 eV wide at half its height in the cold, and 0.33 eV at 300 K. The two states' parabolas cross 0.41 eV up, which is the classical barrier to capture without light. Any error in HSE06's gap passes into these energies. Stiff modes rule the phonons' mean energy, so the Huang–Rhys factor is a lower bound. In our tests in GaN, this method's emission peaks were 0.15 to 0.9 eV too low.", "This method gives each carrier all of its band edge's move from r²SCAN to HSE06, or none of it, though a carrier may really take a part. Carriers that several atoms near the defect share are given none, which may leave the calculated state too low at a charge of +2 and 0. That leaves the list of stable charges and the level (+2/+1) unsettled.", "These numbers aren't settled, and are only for information. The charges that came out stable are +2, +1, 0, −1 and −2. Counted from the valence-band top, the runs put the level (+2/+1) at 0.04 eV.", "Each charge's spin was chosen in PBEsol, unless a triplet was run as above, and at a k-point that splits degenerate levels, so a higher one may be the true one. Only the nearest neighbours are listed, so longer bonds may be left out.", "Another form of this crystal is 4 meV per atom lower, so this one may be unstable to a distortion that this supercell can't hold."]}, "run_times": {"this_property": ["Our DFT code, r²SCAN single point (18 atoms, 24 k-points): 9 s on 4 vCPUs (AMD EPYC).", "Our DFT code, HSE06 single point with band energies (18 atoms, 36 k-points, bands at 1 k-point): 2.3 min on 32 vCPUs (AMD EPYC).", "Our DFT code, r²SCAN single point with band energies (18 atoms, 50 k-points, bands at 4 k-points): 15 s on 4 vCPUs (AMD EPYC).", "Our DFT code, r²SCAN DFPT Γ-point phonons, permittivity and Born charges with their ground state (18 atoms, 54 k-points, further k-points of its own for the field's response): 3.0 min on 16 vCPUs (AMD EPYC).", "pydefect, finite-size charge corrections, 17 runs: 2 to 4 s each on 4 vCPUs, summing to 38 s.", "Our DFT code, r²SCAN relaxation of a supercell's atoms, to compare its spins, 2 runs (54 atoms, 1 k-point): 27 s (1 step) and 5.7 min (spin-polarised, 5 steps) on 4 vCPUs (Intel Xeon).", "Its runs, timed or not, include those on the perfect crystal, and any on an element, but not those behind its hull of competing phases."]}}